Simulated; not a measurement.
{"formula": "La5RuPb3", "space_group": "P6_3/mcm", "property": "surface energy and work function", "of": {"face": "(1 1 -2 0)", "termination": "La, with 2 Pb at 0.24 Å beneath it as cut"}, "method": {"name": "r²SCAN on a slab", "program": "dft", "known_error": "In our r²SCAN tests, work functions were 0.2 eV too low on average and up to 0.7 (37 faces of 16 crystals), and five elements' mean surface energies within 21% of measurement; compounds' are untested."}, "notes": ["The surface stress is rough: in our test on one face of a metal, it went from 0.8 to 1.9 N/m with the mesh and the thickness.", "The cut breaks 18.2 La–Pb (3.44 to 3.99 Å) and 9.9 La–La (4.24 Å) bonds per nm², for the two new faces together.", "The slab is bare and stoichiometric. A learned potential (PET-OMat) chose its cut and starting positions, from which r²SCAN relaxed it, with its middle held. A reconstruction may have been missed, and no other thickness was tried.", "The values leave out spin–orbit coupling."], "values": {"surface_energy_J_per_m2": 0.78, "work_function_eV": 3.59, "tensile_surface_stress_averaged_over_directions_N_per_m": 0.6, "outer_atoms_move_out_from_slab_middle_A": {"La": -0.11}}, "structure": {"cell": {"a": 9.715, "c": 7.17}, "sites": [["La", "4d", "1/3", "2/3", 0], ["La", "6g", 0.2296, 0, 0.25], ["Ru", "2b", 0, 0, 0], ["Pb", "6g", 0.5894, 0, 0.25]], "relaxed_in": "r²SCAN", "starting_structure": "a calculated one from the Materials Project", "slab": {"atoms": 54, "thickness_A": 14.6, "surface_cell": {"a": 7.17, "b": 16.83, "gamma": 90.0}}}, "ground_state": {"method": "r²SCAN", "program": "dft", "energy_above_hull_meV_per_atom": 52, "magnetic_order": "none"}, "run_times": {"this_property": ["The learned potential PET-OMat, first guess at the structure, which DFT may not use (18 atoms): 14 s on 4 vCPUs (AMD EPYC).", "The learned potential PET-OMat, screening and relaxations of candidate slabs, 3 runs (at most 112 atoms): from 52 s (1 face) to 7.6 min (12 faces) on 16 vCPUs, summing to 9.9 min.", "r²SCAN relaxation in a fixed cell, 4 runs (cell with vacuum): from 57 s (36 atoms, 16 k-points, 8 steps) to 2.9 min (72 atoms, 12 k-points, 8 steps) on 16 vCPUs, summing to 6.9 min.", "r²SCAN single point, 8 runs: from 16 s (18 atoms, 360 k-points) to 6.3 min (72 atoms, 24 k-points, cell with vacuum) on 16 vCPUs, summing to 14 min.", "Together these used 8.3 vCPU-hours.", "These runs were for 4 cuts of its faces together."]}}